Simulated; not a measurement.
{"formula": "SbP5O14", "space_group": "Pnma", "property": "point defect", "of": {"defect": "interstitial H"}, "method": {"name": "r²SCAN supercell at one k-point, searched from several starting structures in PBEsol, corrected for its size, and set against HSE06's band edges", "program": "VASP 6.6.1, with our DFT code for the band edges and the permittivity, and pydefect 0.10.1 for the correction", "known_error": "Hydrogen's levels were 0.07 eV from measured ones on average in eight semiconductors, though in wide gaps it came out deep where a shallow state is also seen; formation energies were 0.5 eV off for Schottky and Frenkel pairs, nearly all in halides, and a like calculation of neutral oxygen vacancies was 0.8 eV off."}, "notes": ["Charges from +1 to −1 were calculated, in a supercell of 80 atoms whose images lie 8.7 Å apart. There, at one mean-value k-point, away from Γ, VASP relaxed twelve defect structures with PBEsol, and then, with r²SCAN, the best at each charge that the defect held. A relaxation stops, often at its first step in the second functional, once it is predicted to gain under 4 meV more in the first or 8 meV in the second, and that gain is counted. One that runs out of steps may have up to 50 meV left. The size correction (after Kumagai and Oba) uses a static permittivity of 11 to 21 by axis.", "Only its likeliest places were calculated, so a lower one may have been missed. Only the nearest neighbours are listed, so longer bonds may be left out. HSE06 often makes so wide a gap too narrow, by a few tenths of an eV or, in the widest, by over 2 eV, so levels may lie further from one edge or both than is given, and one just inside the true gap may be missed. The edges' error also passes into the formation energies of charged states, and of those with a shallow or localised carrier.", "The remaining notes are on the crystal's structure and ground state.", "The gap in r²SCAN is typically 20 to 30% too narrow, by our tests.", "With spin–orbit coupling a gap in r²SCAN is usually too narrow, so it needn't be nearer the real one than the gap without."], "caution": "The crystal's structure or ground state is in some doubt; see the notes after the results.", "structure": {"cell": {"a": 8.739, "b": 12.884, "c": 9.117}, "sites": [["Sb", "4c", 0.0207, 0.25, 0.083], ["P", "4c", 0.435, 0.25, 0.0056], ["P", "8d", 0.0029, 0.582, 0.2999], ["P", "8d", 0.248, 0.5652, 0.7721], ["O", "4c", 0.2768, 0.25, 0.9492], ["O", "4c", 0.4707, 0.25, 0.165], ["O", "8d", 0.0059, 0.6305, 0.156], ["O", "8d", 0.0296, 0.1536, 0.5641], ["O", "8d", 0.1248, 0.5026, 0.6755], ["O", "8d", 0.1511, 0.1161, 0.1617], ["O", "8d", 0.1559, 0.526, 0.3491], ["O", "8d", 0.1737, 0.6259, 0.8893]], "relaxed_in": "r²SCAN", "starting_structure": "a guess, made by putting other elements into another crystal's structure, and relaxing or resizing it with learned potentials"}, "values": {"host_band_gap_eV": 6.32, "stable_charges": [1, -1], "transition_levels": [{"charges": "+1/-1", "above_valence_band_eV": 3.74, "below_conduction_band_eV": 2.59}], "formation_energy_with_fermi_level_at_valence_band_top_eV": {"+1": -2.45, "-1": 5.03}, "formation_energy_with_fermi_level_in_mid_gap_eV": 0.72, "growth_for_these_energies": {"favours_the_defect": "most", "chemical_potentials_from_elements_at_0_K_eV": {"H": -0.71}, "in_equilibrium_with": ["H₂ gas at 1000 K and 1 bar"]}}, "ground_state": {"method": "r²SCAN", "program": "our DFT code", "energy_above_hull_meV_per_atom": 0, "magnetic_order": "none"}, "notes_on_the_results": {"notes": ["Aligned by the mean electrostatic potential, HSE06's valence-band top lies 0.61 eV below r²SCAN's, and its conduction-band bottom 0.30 eV above r²SCAN's, whose gap is 5.41 eV with the supercell's settings. These values leave out spin–orbit coupling, which narrows the ground state's gap by 0.14 eV. Unless it is said below, a deep level stays put while those edges move, so its depth changes by that edge's shift.", "The level (+1/−1) takes more than one electron at once (negative U), and there the charge 0 lies 0.28 eV higher with its electron self-trapped (and its self-interaction taken out).", "At a charge of +1, it has 1 O at 1.06 Å. At a charge of −1, it has 1 P at 1.39 Å.", "The following capture's numbers are only for information, and aren't settled, since one of its two states is never stable. At a charge of 0 the defect can capture a hole from the valence-band top, which frees 4.02 eV. The atoms then move, by 7.8 amu^½ Å in mass-weighted distance, and give 1.67 eV to phonons, so the emission peaks at 2.35 eV. Of that relaxation, 0.45 eV is the correction for the cell's size, mostly for the ions' polarisation beyond it. The motion and its forces are only those within the cell. By the forces that set off that motion, the phonons' mean energy is 57 meV, and so the Huang–Rhys factor is 29. That makes the band 0.73 eV wide at half its height in the cold, and 0.81 eV at 300 K. The two states' parabolas cross 0.82 eV up, which is the classical barrier to capture without light. Any error in HSE06's gap passes into these energies. This capture is at the level (+1/0), 4.02 eV above the valence-band top and 2.30 eV below the conduction-band bottom. That isn't among the levels above, since the state at a charge of 0 misses being stable by 0.28 eV where it comes nearest. In that state the electron traps itself. 70% of its orbital is on one Sb. The Sb's 7 bonds to O, of 2.19 to 2.49 Å, change by between −0.13 and +0.32 Å. The Sb moves 0.19 Å relative to those neighbours.", "With the Fermi level at the valence-band top, the formation energy is 1.57 eV at a charge of 0. By these runs that charge is never stable.", "H₂ is taken as no richer than at 1000 K and 1 bar, and all else is at 0 K. Steam and hydrogen's other gaseous compounds are counted only as solids at 0 K, so in a crystal that hydrogen reduces easily the true formation energy is higher. With the Fermi level less than 2.45 eV above the valence-band top, or less than 1.29 eV below the conduction-band bottom, its energy is below zero, so it would form until it had pushed the Fermi level back.", "The remaining notes are on the crystal's structure and ground state.", "The ground state's band edges weren't searched for again with spin–orbit coupling, so its gap with that may be too wide."]}, "run_times": {"this_property": ["Our DFT code, r²SCAN single point (80 atoms, 12 k-points): 10 s on 16 vCPUs (AMD EPYC).", "Our DFT code, HSE06 single point with band energies (80 atoms, 4 k-points, bands at 2 k-points): 5.6 min on 32 vCPUs (Intel Xeon).", "Our DFT code, r²SCAN single point with band energies (80 atoms, 24 k-points, bands at 4 k-points): 55 s on 16 vCPUs (Intel Xeon).", "Our DFT code, r²SCAN DFPT Γ-point phonons, permittivity and Born charges with their ground state (80 atoms, 12 k-points, further k-points of its own for the field's response): 4.3 min on 16 vCPUs (AMD EPYC).", "pydefect, finite-size charge corrections, 20 runs: 2 to 6 s each on 4 vCPUs (AMD EPYC), summing to 65 s.", "Its runs, timed or not, include those on the perfect crystal, and any on an element, but not those behind its hull of competing phases."]}}